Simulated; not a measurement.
{"formula": "LaCoN", "space_group": "P4_2/mmc", "property": "relaxed structure and formation energy", "method": {"name": "r²SCAN", "program": "dft", "known_error": "On magnetic metals in our tests, it missed measured formation enthalpies by 0.08 eV per atom and volumes by 2% on average. Its competing phases and elements may have used any of our builds. Put on one zero, their energies agreed within 0.13 meV per atom in nine of ten, but about one magnetic run in fifty ended in another state."}, "notes": ["A learned potential took the relaxation's first steps, and DFT finished it. No distortion of lower symmetry was looked for, except any that an order of spins or orbitals brings, so the crystal may be unstable against one.", "The hull is built from a list of measured and predicted phases of these elements, in the same method. Most of those were relaxed by a learned potential and then loosely by DFT, which in a few left the potential's cell as it was.", "In our tests the cohesive energies of 22 transition metals missed by 0.4 eV per atom on average, and a compound carries its elements' errors in proportion.", "The states at the Fermi level are averaged over about 0.1 eV.", "Our list of phases has no other structure of this formula, so none was compared.", "r²SCAN can give a metal moments that are too large, or that the real one lacks, and can choose the wrong order.", "r²SCAN puts the magnetic metals Cr, Fe and Co too low in energy beside many of their compounds, so this crystal's energy above the hull may be too high."], "caution": "Some of these results are doubtful; see the notes after them.", "values": {"formation_energy_eV_per_atom": -0.849, "energy_above_hull_meV_per_atom": 172, "cohesive_energy_eV_per_atom": 5.33, "band_gap_eV": 0.0, "states_at_fermi_level_per_eV_per_atom": 0.26, "unenhanced_sommerfeld_coefficient_mJ_per_K2_per_mol_of_atoms": 0.61, "density_g_per_cm3": 7.05, "volume_Å3_per_atom": 16.63, "magnetic_order": "antiferromagnetic", "kind_of_order_is_decided_in_this_method": true, "net_moment_μB_per_formula_unit": 0.0, "dimensions_of_bonding": 3, "is_polar": false, "nearest_neighbours_Å": {"Co–N": 1.83, "La–N": 2.61}, "neighbours": {"La": "4 N at 2.61 Å, 8 Co at 3.19 Å and 6 La (4 at 3.66 and 2 at 3.73 Å)", "Co": "2 N at 1.83 Å (180° apart) and 8 La at 3.19 Å", "N": "2 Co at 1.83 Å (180° apart) and 4 La at 2.61 Å [NCo₂La₄ octahedron]"}, "shortest_distances_of_other_pairs_Å": {"Co–Co": 3.66}, "lowest_mixture_of_other_formulas": [{"formula": "LaN", "space_group": "I4mm", "share_of_atoms": 0.667, "formation_energy_eV_per_atom": -1.531, "structure_is_from": "our own calculations"}, {"formula": "Co", "share_of_atoms": 0.333}], "energy_above_that_mixture_meV_per_atom": 172}, "structure": {"cell": {"a": 3.656, "c": 7.468}, "sites": [["La", "2e", 0, 0, 0.25], ["Co", "2b", 0.5, 0.5, 0], ["N", "2c", 0, 0.5, 0]], "relaxed_in": "r²SCAN", "before_relaxation": {"source": "a calculated one from the Alexandria database", "space_group": "P4_2/mmc", "cell": {"a": 3.623, "c": 7.482}, "sites": [["La", "2e", 0, 0, 0.25], ["Co", "2b", 0.5, 0.5, 0], ["N", "2c", 0, 0.5, 0]]}}, "notes_on_the_results": {"notes": ["Through its 4 N, La shares edges with 2 La, and corners with 8 La (La–N–La 89 to 180°). That count leaves out Co.", "The formation energy is relative to double hcp La, ferromagnetic fcc Co (lower in r²SCAN than its usual form) and N₂ molecules.", "The LaN in the mixture lies 12 meV per atom below a measured form, which is in space group Fm-3m (COD 1537959).", "In its magnetic order, a distortion shifts atoms by up to 0.02 Å, which is averaged out in the structure that is given.", "Its electrons could fill whole bands, but these overlap the next by at least 1.23 eV."]}, "run_times": {"relaxation_and_ground_state": ["The learned potential PET-OMat, first guess at the structure, which DFT may not use (6 atoms): 9 s on 4 vCPUs (AMD EPYC).", "r²SCAN single point, 16 runs: from 8 s (6 atoms, 432 k-points, light settings) to 31 s (12 atoms, 256 k-points, spin-polarised, light settings) on 4 vCPUs (AMD EPYC), summing to 4.4 min.", "r²SCAN single point, 7 runs (spin-polarised): from 9 s (12 atoms, 216 k-points, light settings) to 21 s (24 atoms, 128 k-points, light settings) on 16 vCPUs (AMD EPYC), summing to 94 s.", "r²SCAN relaxation, 5 runs (spin-polarised): from 11 s (6 atoms, 384 k-points, 5 steps) to 28 s (12 atoms, 200 k-points, 5 steps) on 16 vCPUs, summing to 79 s.", "r²SCAN single point with band energies (12 atoms, 484 k-points, bands at 123 k-points, spin-polarised): 39 s on 16 vCPUs (AMD EPYC).", "Together these used 75 vCPU-minutes."]}}